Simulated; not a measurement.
{"formula": "LaAs2", "space_group": "I4_1/amd", "property": "relaxed structure and formation energy", "method": {"name": "r²SCAN", "program": "dft", "known_error": "On compounds other than oxides and halides in our tests, it missed measured formation enthalpies by 0.06 eV per atom and volumes by 1.6% on average. Its competing phases and elements may have used any of our builds. Put on one zero, their energies agreed within 0.13 meV per atom in nine of ten, but about one magnetic run in fifty ended in another state."}, "notes": ["A learned potential took the relaxation's first steps, and DFT finished it. No distortion of lower symmetry was looked for, except any that an order of spins or orbitals brings, so the crystal may be unstable against one.", "The hull is built from a list of measured and predicted phases of these elements, in the same method. Most of those were relaxed by a learned potential and then loosely by DFT, which in a few left the potential's cell as it was.", "The states at the Fermi level are averaged over about 0.1 eV.", "A label such as As1 counts that element's sites, in the structure's order."], "structure": {"origin_choice": 2, "cell": {"a": 4.262, "c": 32.776}, "sites": [["La", "8e", 0, 0.25, 0.307], ["As", "8e", 0, 0.25, 0.1252], ["As", "8e", 0, 0.25, 0.7704]], "relaxed_in": "r²SCAN", "before_relaxation": {"source": "a calculated one from the Alexandria database", "space_group": "I4_1/amd", "origin_choice": 2, "cell": {"a": 4.266, "c": 32.717}, "sites": [["La", "8e", 0, 0.25, 0.3064], ["As", "8e", 0, 0.25, 0.1253], ["As", "8e", 0, 0.25, 0.771]]}}, "values": {"formation_energy_eV_per_atom": -1.15, "energy_above_hull_meV_per_atom": 87, "cohesive_energy_eV_per_atom": 4.37, "band_gap_eV": 0.0, "states_at_fermi_level_per_eV_per_atom": 0.29, "unenhanced_sommerfeld_coefficient_mJ_per_K2_per_mol_of_atoms": 0.69, "density_g_per_cm3": 6.44, "volume_Å3_per_atom": 24.81, "magnetic_order": "none", "dimensions_of_bonding": 3, "is_polar": false, "nearest_neighbours_Å": {"As–As": 2.51, "La–As": 3.08}, "neighbours": {"La": "10 As at 3.08 to 3.31 Å", "As1": "4 As at 3.01 Å and 4 La (2 at 3.08 and 2 at 3.09 Å)", "As2": "2 As at 2.51 Å (116° apart) and 6 La (4 at 3.24 and 2 at 3.31 Å)"}, "lowest_mixture_of_other_formulas": [{"formula": "LaAs", "space_group": "Fm-3m", "share_of_atoms": 0.667, "formation_energy_eV_per_atom": -1.838, "structure_is_from": "the Materials Project"}, {"formula": "As", "share_of_atoms": 0.333}], "energy_above_that_mixture_meV_per_atom": 75}, "measured": ["Measured on LaAs2 (high-temperature LaAs2 type (above 750 C), C2/c): density 6.389 g/cm³ (B2/b setting, gamma = 135.16 deg, X-ray diffraction).", "Measured on LaAs2 (Cc): volume 24.90 Å³/atom (295 K, diffraction)."], "notes_on_the_results": {"notes": ["Through its 10 As, La shares faces with 7 La, edges with 4 La, and corners with 8 La.", "The formation energy is relative to double hcp La and black As (not its usual form).", "The crystal lies 87 meV per atom above another structure of this formula, one from the Materials Project in space group P2_1/c. That structure has a formation energy of −1.237 eV per atom and 25.5 Å³ per atom, and is listed with 12 atoms in its primitive cell. On its own mesh of k-points, that structure's gap is 0.5 eV in r²SCAN (a full calculation, which looks between those k-points, may find it up to 1 eV narrower, or closed). The Materials Project or the COD lists a sample in that space group.", "No lower state came from starting with parallel spins."]}, "run_times": {"relaxation_and_ground_state": ["The learned potential PET-MAD, first guess at the structure, which DFT may not use (12 atoms): 17 s on 4 vCPUs (AMD EPYC).", "r²SCAN single point, 5 runs (12 atoms): from 12 s (128 k-points, light settings) to 34 s (128 k-points, spin-polarised, light settings) on 4 vCPUs (Intel Xeon), summing to 2.0 min.", "r²SCAN relaxation (12 atoms, 144 k-points, 5 steps): 11 s on 16 vCPUs (Intel Xeon).", "r²SCAN single point with band energies (12 atoms, 243 k-points, bands at 95 k-points): 24 s on 16 vCPUs (Intel Xeon).", "Together these used 18 vCPU-minutes."]}}